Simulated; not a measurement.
{"formula": "Pb8Y6OF32", "space_group": "R-3", "property": "refractive index and optical absorption", "method": {"name": "r²SCAN with spin–orbit coupling, by independent particles, with the shift that would give HSE06's gap without the coupling, and without excitons, local fields or phonons", "program": "dft", "known_error": "In our tests it missed 15 measured gaps of compounds of Tl, Pb or Bi by 0.4 eV on average, mostly too low, and eight refractive indices were 4% too high."}, "notes": ["Each transition is smeared by 0.1 eV, which limits how well an onset is placed.", "In our tests on five halides of Tl or Pb, HSE06's gap with the coupling was 0.4 to 1.0 eV narrower than the measured one.", "The remaining notes are on the crystal's structure and ground state.", "The gap of a halide in r²SCAN is typically 25 to 35% too narrow, by our tests.", "With spin–orbit coupling a gap in r²SCAN is usually too narrow, so it needn't be nearer the real one than the gap without."], "caution": "The crystal's structure or ground state is in some doubt; see the notes after the results.", "values": {"refractive_index_at_long_wavelengths": 1.76, "electronic_permittivity": 3.11, "refractive_index_at_589_nm": 1.79, "refractive_index_at_589_nm_by_polarisation": {"across c": 1.79, "along c": 1.8}, "birefringence_at_long_wavelengths": 0.006, "birefringence_at_589_nm": 0.007, "abbe_number": 34, "onset_of_direct_absorption_at_1_per_μm_eV": 5.05, "onset_above_band_gap_eV": 0.02, "onset_of_direct_absorption_at_10_per_μm_eV": 5.05, "direct_absorption_at_589_nm_per_μm": 0, "efficiency_of_an_ideal_solar_cell_0.5_μm_thick_by_direct_absorption_percent": 0.0}, "structure": {"cell": {"a": 10.935, "c": 19.938}, "sites": [["Pb", "6c", 0, 0, 0.2665], ["Pb", "18f", 0.0383, 0.2124, 0.9213], ["Y", "18f", 0.0588, 0.2541, 0.4135], ["O", "3a", 0, 0, 0], ["F", "6c", 0, 0, 0.1421], ["F", "18f", 0.047, 0.5777, 0.1667], ["F", "18f", 0.0419, 0.257, 0.0433], ["F", "18f", 0.0367, 0.158, 0.6132], ["F", "18f", 0.0362, 0.2313, 0.7795], ["F", "18f", 0.0574, 0.2543, 0.2974]], "relaxed_in": "r²SCAN", "starting_structure": "a measured one from the Crystallography Open Database"}, "ground_state": {"method": "r²SCAN", "program": "dft", "energy_above_hull_meV_per_atom": 22, "magnetic_order": "none"}, "notes_on_the_results": {"notes": ["Every transition is moved up by 0.88 eV, which without the coupling would make the least direct gap 5.62 eV, as in HSE06. The coupling narrows r²SCAN's least direct gap by 0.58 eV, to 4.17 eV, which the shift makes 5.05 eV. It narrows r²SCAN's band gap by 0.60 eV, and the same change turns the 5.62 eV in HSE06 into 5.03 eV.", "Up to 12 eV, the mean ε₂, smoothed by 0.1 eV, has 5 peaks, of which the lowest in energy and the most prominent are 2.8 at 5.3 eV, 4.0 at 6.9 eV, 2.9 at 9.0 eV and 3.0 at 10.1 eV.", "Without the coupling, by the same functional and shift, absorption would reach 1 per μm at 5.62 eV, which is at its band gap of 5.62 eV; the index at 589 nm would be 1.77; the Abbe number would be 40.8; a film's efficiency would be 0.0%.", "The remaining notes are on the crystal's structure and ground state.", "The ground state's band edges weren't searched for again with spin–orbit coupling, so its gap with that may be too wide."]}, "run_times": {"this_property": ["r²SCAN single point, 2 runs (47 atoms): 6 s (3×3×3 k-mesh) and 15 s (4×4×4 k-mesh) on 16 vCPUs (AMD EPYC).", "HSE06 single point with band energies (47 atoms, 9 k-points, bands at 3 k-points): 64 s on 16 vCPUs (Intel Xeon).", "r²SCAN+SOC single point with band energies (47 atoms, 3×3×3 k-mesh, with a search for the band edges over many further k-points): 60 s on 16 vCPUs (Intel Xeon).", "r²SCAN+SOC single point with independent-particle optics (47 atoms, 50 k-points, 400-point k-mesh for the optics, 758 bands): 25 min on 16 vCPUs (Intel Xeon).", "r²SCAN single point with independent-particle optics, 2 runs (47 atoms, 379 bands): 41 s (3×3×3 k-mesh, k·p interpolation between the k-points) and 2.6 min (50 k-points, 400-point k-mesh for the optics) on 16 vCPUs (Intel Xeon).", "Together these used 8.1 vCPU-hours."]}}